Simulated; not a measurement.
{"molecule": "MoBr2(CO)3", "what": "The cross section and rate for the ionisation of dibromotricarbonylmolybdenum by electrons, with its polarisability, in the gas", "formula": "C3Br2MoO3", "ligands": {"CO": "carbonyl"}, "about": "Each species is calculated as one molecule in vacuum, in its lowest form found. Molecules are chosen to fill series, and some have never been made.", "series": ["The ions of MBr2(CO)3, in the gas", "The ions of MoBrₙ(CO)3, in the gas", "The ions of MoBr2(CO)ₙ, in the gas"], "method": {"structure": "The lowest form found of the neutral, a singlet, from starts that the learned potential OrbMol-v2 proposed. It was relaxed in ωB97X-D3(BJ), in PySCF.", "cross_section": "The binary-encounter-Bethe (BEB) model of Kim and Rudd (Phys. Rev. A 50, 3954), a formula with no fitted constant, on the binding and kinetic energies of Hartree–Fock orbitals from PySCF 2.15.1. Those are in def2-TZVP. The level with the largest share (92%) of the orbital that ωB97X-D3(BJ)'s ion lacks is moved to ωB97M-V's vertical ionisation energy, as is any that lies above that, and the others keep Hartree–Fock's energies, which are often too deep. The rates depend strongly on those levels, so they're rougher than the peak. It's the total over all the ions that a collision gives, but leaves out excitation followed by autoionisation. Orbitals of like energies are listed together. Atoms beyond Ne have that basis uncontracted, and SBKJC core potentials, after Huo and Kim (Chem. Phys. Lett. 319, 576). Ionisation from those cores is left out.", "on_G₀W₀'s_levels": "The same sum, on ωB97X-D3(BJ)'s orbitals in that basis, with their binding energies from PySCF's G₀W₀ (density-fitted, by analytic continuation), and with no level moved. Each estimates a band of the photoelectron spectrum, without spin–orbit coupling, though beyond about 20 eV a real band often breaks up into satellites. Levels that DFT puts deeper than 40 eV only keep DFT's energies, and are marked so. A level's make-up is Löwdin's, in the free atoms' orbitals.", "dipole_and_polarisability": "ωB97M-V without its VV10 term, in PySCF, with all electrons in x2c-TZVPPall and diffuse functions. The polarisability is the electronic part alone, from the dipole in small static fields."}, "checks_against_measurements": ["On 1 measured peak cross section of a transition metal's compound, BEB on Hartree–Fock's levels is off by 0.30 Å² (2.0%), but that is too few to judge. BEB on G₀W₀'s levels is off by 9.7%.", "The rates, and the cross sections away from the peak, aren't checked.", "On 23 measured first photoelectron bands of transition metals' compounds (mostly closed shells), G₀W₀ is off by a mean of 0.25 eV (2.6%) and at most 0.7 eV, which passes the limit of 5% that was set beforehand. Their deeper levels aren't checked.", "On 16 measured polarisabilities (of hydrides, halides, three metallocenes and OsO4), ωB97M-V is off by a mean of 0.31 Å³ (3.6%), which passes the limit of 6% that was set beforehand, as do its trends. It had no case like this one, so this counts as unchecked."], "doubts": ["Some of these results are doubtful; see the notes after them."], "vertical_ionisation_energy_eV": {"ωB97M-V": 8.67, "PBE0-D3(BJ)": 8.63, "r²SCAN-D4": 8.56, "B2GP-PLYP-D3(BJ)": 8.66}, "Hartree–Fock_orbitals_[binding_eV,kinetic_eV,electrons]": [[9.6, 37.8, 2, "moved to the ionisation energy"], [10.0, 38.7, 2], [11.2, 20.5, 2], [11.7, 17.8, 2], [12.1, 19.8, 2], [12.5, 31.1, 2], [12.7, 26.9, 2], [13.3, 26.0, 2], [17.8, 55.0, 4], [18.5, 51.7, 8], [18.8, 50.0, 2], [19.3, 49.2, 2], [19.9, 50.9, 2], [22.8, 70.3, 4], [23.4, 62.6, 2], [27.6, 14.0, 4], [42.2, 77.8, 6], [52.5, 49.6, 6], [83.7, 32.8, 2], [310.9, 436.1, 6], [563.1, 794.4, 6]], "BEB_cross_section_Å²": {"10 eV": 0.226, "12 eV": 0.931, "15 eV": 3.27, "20 eV": 6.96, "30 eV": 12.9, "50 eV": 17.9, "70 eV": 19.1, "100 eV": 18.8, "200 eV": 15.2, "500 eV": 9.13, "1000 eV": 5.59}, "its_peak": {"eV": 78, "Å²": 19.2}, "BEB_rate_coefficient_for_Maxwellian_electrons_m³_per_s": {"kT = 2 eV": {"value": 5.7e-16, "with_the_methods'_highest_and_lowest_ionisation_energies": [5.7e-16, 5.9e-16]}, "kT = 3 eV": {"value": 4.3e-15, "with_the_methods'_highest_and_lowest_ionisation_energies": [4.3e-15, 4.4e-15]}, "kT = 5 eV": {"value": 2.6e-14, "with_the_methods'_highest_and_lowest_ionisation_energies": [2.6e-14, 2.7e-14]}, "kT = 10 eV": {"value": 1.3e-13, "with_the_methods'_highest_and_lowest_ionisation_energies": [1.3e-13, 1.3e-13]}}, "on_G₀W₀'s_levels": {"G₀W₀_levels_[binding_eV,kinetic_eV,electrons,make-up]": [[8.6, 41.1, 2, "42% Mo 4d, 41% Br 4p"], [9.0, 42.3, 2, "44% Mo 4d, 29% Br 4p"], [10.5, 21.7, 2, "88% Br 4p"], [11.1, 19.4, 2, "90% Br 4p"], [11.2, 28.1, 2, "61% Br 4p, 27% Mo 4d"], [11.3, 20.4, 2, "86% Br 4p"], [11.7, 28.2, 2, "66% Br 4p, 21% Mo 4d"], [12.3, 26.9, 2, "70% Br 4p, 21% Mo 4d"], [15.4, 54.9, 2, "40% O 2p"], [15.8, 56.6, 2, "55% O 2p, 21% C 2p"], [16.4, 52.7, 10, "55% O 2p, 29% C 2p"], [17.1, 51.6, 4, "52% O 2p, 32% C 2p"], [19.4, 69.4, 4, "50% O 2p"], [19.9, 59.7, 2, "32% O 2p, 29% C 2s"], [23.7, 14.2, 4, "91% Br 4s"], [35.5, 79.0, 6, "57% O 2s"], [46.8, 49.7, 6, "97% Mo 4p", "DFT's"], [73.9, 33.1, 2, "94% Mo 4s", "DFT's"], [284.0, 435.4, 6, "99% C 1s", "DFT's"], [526.1, 793.7, 6, "100% O 1s", "DFT's"]], "BEB_cross_section_Å²": {"10 eV": 0.364, "12 eV": 1.5, "15 eV": 4.34, "20 eV": 8.99, "30 eV": 15.8, "50 eV": 21.2, "70 eV": 22.4, "100 eV": 21.9, "200 eV": 17.5, "500 eV": 10.4, "1000 eV": 6.33}, "its_peak": {"eV": 74, "Å²": 22.4}, "BEB_rate_coefficient_for_Maxwellian_electrons_m³_per_s": {"kT = 2 eV": 8e-16, "kT = 3 eV": 5.8e-15, "kT = 5 eV": 3.4e-14, "kT = 10 eV": 1.6e-13}, "agreement": "Its first level, at 8.61 eV, is 1% below ωB97M-V's vertical ionisation energy without its spin–orbit shift. Its peak is 17% above that on Hartree–Fock's levels, and its rate at kT = 3 eV is 35% above theirs."}, "in_ωB97M-V": {"dipole_moment_D": 1.34, "mean_polarisability_Å³": 20.1}, "atoms_in_ωB97X-D3(BJ)_Å": "Mo 0.000 0.000 0.000; Br 1.425 0.309 -1.997; Br -2.426 -0.067 -0.046; C -0.251 -0.270 1.966; O -0.346 -0.423 3.088; C 1.166 -1.553 0.378; O 1.793 -2.478 0.582; C 1.065 1.474 0.779; O 1.631 2.354 1.220", "notes_on_the_results": {"doubts": ["The methods disagree on the spin of MoBr2(CO)3: the triplet is lower in ωB97M-V, by up to 0.08 eV. The relaxed MoBr2(CO)3 is taken as the singlet in every method."]}, "run_times": ["ωB97X-D3(BJ) relaxations of a neutral species, with its vibrations, and its single points in four functionals and with spin–orbit coupling, and its ions at that structure, its Hartree–Fock orbitals and its dipole in small fields, in PySCF (9 atoms): 3,928 s on 8 vCPUs (AMD EPYC).", "ωB97X-D3(BJ) single points of a neutral and its cation, with the neutral's Hartree–Fock orbitals and G0W0 levels, in PySCF (9 atoms): 242 s on 8 vCPUs (Intel Xeon)."]}